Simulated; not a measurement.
{"property": "core-level binding energies and their shifts (XPS)", "surface": "fluorinated rutile GeO₂(110), with 5.6 terminal F and 5.6 bridging F per nm²", "species": "The face's own top atoms, with nothing added.", "structure_from": "r²SCAN+rVV10 in our DFT code relaxed it.", "series": ["Core levels of fluorinated crystalline oxides, changing the oxide"], "slab": "The slab was cut from the bulk crystal, with 4 trilayers, of which the lowest 2 are held. Some of the top layer's O were each exchanged for two F, at places that were sought with the learned potential PET-MAD and ranked in r²SCAN+rVV10. Its back has the same ending, which is held too. Here its cell has 24 F, 48 Ge and 84 O in all, on 1.07 nm². Binding on this face changes with the number of layers. On the bare slab, split water is bound about 0.1 eV (7%) more weakly than with five or six.", "definition": "A binding energy is the energy that takes one electron out of that atom's core shell, with the other electrons relaxed and the nuclei held, as in the main line of an X-ray photoelectron spectrum (XPS). It counts from the clean face's vacuum level, with the substrate's own lines held where they are on the clean face, as spectra are aligned in practice. A measured spectrum counts from the sample's Fermi level, and so lies several eV lower, so it's the distances between the lines here, the substrate's included, that compare with one. A shift is this line less the other, so that a positive one is a higher binding energy. Its initial-state part is the change in the depth of the shell's Kohn–Sham level without a hole, and its final-state part is the rest, which is negative where the hole is better screened. Satellites, multiplets and vibrations are left out.", "method": "Plane-wave PAW DFT in VASP 6.6.1, in r²SCAN, HSE06 and PBEsol, all on that one structure, with a cutoff of 450 eV, real-space projectors, Gaussian smearing of 0.05 eV, the Γ point, and the Coulomb kernel cut off across the vacuum. The PAW files are F, Ge_d and O. Each energy is the difference of two self-consistent total energies, with and without the hole (ΔSCF). The hole is spherical and has no spin, and the rest of the core is frozen. The runs have no spin. The electron leaves the slab. Our own classical correction turns the thin slab, with a hole in every cell, into a thick solid with one hole. It treats the hole as a charge in a layered dielectric (after Komsa and Pasquarello, Phys. Rev. Lett. 110, 095505, 2013), whose permittivity is the slab's own answer to a field in r²SCAN. With a hole the bands' fillings are held, with few or no empty bands, so VASP's warnings of too few bands and of their order are expected. The energy is minimised until a step gains under 3 meV, or for at most 16 steps (twice, if those still gain over 30), in PBEsol from the ground state's orbitals, and then in each other functional from the last one's. That aims at the state which grows out of the ground state, though where the hole pulls an empty level down, electrons can drift into it. Ge's 3d shell is in the valence, so a hole in its 3p shell stands in for one in 3d. Charges are Bader's, from critic2, and count the hole's own. They're only a rough guide to a shift, since a hole makes its atom's basin swell, and the border between two atoms of one element moves easily. A bond here is a distance within about 0.4 Å of the sum of two covalent radii.", "scale": "The calculation gives only differences, so each functional is made to match one measured line of each element, which no shift depends on: F 1s at 694.31 eV in HF gas (as given by Beach, 1985); Ge 3d5/2 at 36.85 eV in GeH4 gas (our estimate from the unresolved doublet's 36.9 eV in Perry and Jolly, 1973, on a later calibration); O 1s at 539.9 eV in H2O gas (as given by Ozaki et al., 2016).", "known_errors": "Our lab check was on OH, water and small molecules on oxides, half of them on TiO₂. r²SCAN missed 14 measured shifts between two lines of one element in one sample by 0.30 eV on average, or 11% of their mean size (HSE06 by 0.31 eV and PBEsol by 0.29 eV), and by 1.1 at most, and had the right sign in 14 of the 14 of 0.2 eV or more. It missed 4 distances between lines of unlike elements by 0.34 eV on average, or 0.16% (HSE06 by 0.26 eV and PBEsol by 0.53 eV), and by 0.5 at most. That met our own marks. It had no case like this one, with such a species on this sort of substrate, so these values' errors may be larger. On the molecules by which we chose the PAW files, r²SCAN's shifts differed on average from those of all-electron PySCF, whose whole core relaxes, by 0.03 eV for F (3%; 8 molecules; 0.01 eV in the final-state part alone), 0.04 eV for Ge (1%; 5 molecules; 0.10 eV in the final-state part alone) and 0.03 eV for O (2%; 8 molecules; 0.05 eV in the final-state part alone). In tests on a few insulators and semiconductors, a line moved by 0.03 eV on average and 0.16 at most with the holes twice as far apart, at the same coverage (21 holes, in PBEsol); by 0.03 eV on average and 0.10 at most with a thicker slab (9 holes, in PBEsol); by 0.01 eV on average and 0.08 at most with a finer k-mesh (15 holes, in PBEsol); by 0.03 eV on average and 0.13 at most with a cutoff of 600 eV and exact projectors (9 holes, in r²SCAN). Between our thin slabs of one compound, the distance of the substrate's own lines from each other varies by up to about 0.4 eV (0.7 in SrTiO₃). A line also depends on its structure: bonds 0.02 Å shorter moved one molecule's Hf 4f by 0.22 eV.", "substrate": {"about": "Its own lines are of a hole on one atom near the clean slab's middle, which is only 6 Å under its outermost atoms, moved by their initial-state shifts to the mean of that element's atoms there.", "binding_energy_eV": {"Ge 3d5/2": {"r²SCAN": 39.77, "HSE06": 40.03, "PBEsol": 39.44}, "O 1s": {"r²SCAN": 539.31, "HSE06": 539.41, "PBEsol": 539.19}}, "electronic_permittivity_in_the_slab's_middle_in_r²SCAN": 3.9}, "lines": [{"line": "F 1s", "atom": "F1", "which_is": "F bonded to Ge", "atoms_like_it_with_itself": 6, "bond_lengths_ang": {"Ge": [1.72]}, "height_over_the_clean_face's_outermost_heavy_atom_ang": 0.0, "binding_energy_eV": {"r²SCAN": 691.56, "HSE06": 691.58, "PBEsol": 691.44}, "in_r²SCAN": {"bader_charge_without_and_with_the_hole_e": [-0.69, 0.04], "correction_for_the_hole's_images_already_included_eV": 3.28}}, {"line": "Ge 3d5/2", "atom": "Ge2", "which_is": "Ge bonded to F and 5 O", "atoms_like_it_with_itself": 6, "bond_lengths_ang": {"F": [1.72], "O": [1.91, 1.91, 1.91, 1.91, 1.97]}, "height_over_the_clean_face's_outermost_heavy_atom_ang": -1.7, "binding_energy_eV": {"r²SCAN": 39.65, "HSE06": 39.91, "PBEsol": 39.33}, "shifts": [{"from": "the substrate's own line", "eV": {"r²SCAN": -0.12, "HSE06": -0.12, "PBEsol": -0.11}, "initial-state_part_in_r²SCAN_eV": -0.46, "final-state_part_in_r²SCAN_eV": 0.34}], "in_r²SCAN": {"bader_charge_without_and_with_the_hole_e": [2.6, 2.88], "correction_for_the_hole's_images_already_included_eV": 3.09}}, {"line": "O 1s", "atom": "O3", "which_is": "O bonded to 3 Ge", "atoms_like_it_with_itself": 12, "bond_lengths_ang": {"Ge": [1.86, 1.91, 1.91]}, "height_over_the_clean_face's_outermost_heavy_atom_ang": -1.8, "binding_energy_eV": {"r²SCAN": 539.34, "HSE06": 539.45, "PBEsol": 539.22}, "shifts": [{"from": "the substrate's own line", "eV": {"r²SCAN": 0.03, "HSE06": 0.03, "PBEsol": 0.03}, "initial-state_part_in_r²SCAN_eV": -0.16, "final-state_part_in_r²SCAN_eV": 0.19}], "in_r²SCAN": {"bader_charge_without_and_with_the_hole_e": [-1.27, -0.77], "correction_for_the_hole's_images_already_included_eV": 3.08}}, {"line": "F 1s", "atom": "F4", "which_is": "F bonded to 2 Ge", "atoms_like_it_with_itself": 6, "bond_lengths_ang": {"Ge": [1.92, 1.92]}, "height_over_the_clean_face's_outermost_heavy_atom_ang": -0.7, "binding_energy_eV": {"r²SCAN": 693.94, "HSE06": 693.96, "PBEsol": 693.69}, "in_r²SCAN": {"bader_charge_without_and_with_the_hole_e": [-0.7, -0.01], "correction_for_the_hole's_images_already_included_eV": 3.17}}, {"line": "Ge 3d5/2", "atom": "Ge5", "which_is": "Ge bonded to 4 O and 2 F", "atoms_like_it_with_itself": 6, "bond_lengths_ang": {"O": [1.84, 1.84, 1.86, 1.86], "F": [1.92, 1.92]}, "height_over_the_clean_face's_outermost_heavy_atom_ang": -1.9, "binding_energy_eV": {"r²SCAN": 40.52, "HSE06": 40.79, "PBEsol": 40.14}, "shifts": [{"from": "the substrate's own line", "eV": {"r²SCAN": 0.75, "HSE06": 0.76, "PBEsol": 0.71}, "initial-state_part_in_r²SCAN_eV": 0.45, "final-state_part_in_r²SCAN_eV": 0.3}], "in_r²SCAN": {"bader_charge_without_and_with_the_hole_e": [2.62, 2.9], "correction_for_the_hole's_images_already_included_eV": 3.06}}, {"line": "O 1s", "atom": "O6", "which_is": "O bonded to 3 Ge", "atoms_like_it_with_itself": 6, "bond_lengths_ang": {"Ge": [1.84, 1.84, 1.93]}, "height_over_the_clean_face's_outermost_heavy_atom_ang": -3.1, "binding_energy_eV": {"r²SCAN": 539.74, "HSE06": 539.86, "PBEsol": 539.6}, "shifts": [{"from": "the substrate's own line", "eV": {"r²SCAN": 0.43, "HSE06": 0.44, "PBEsol": 0.41}, "initial-state_part_in_r²SCAN_eV": 0.24, "final-state_part_in_r²SCAN_eV": 0.19}], "in_r²SCAN": {"bader_charge_without_and_with_the_hole_e": [-1.29, -0.79], "correction_for_the_hole's_images_already_included_eV": 3.0}}, {"line": "O 1s", "atom": "O7", "which_is": "O bonded to 3 Ge", "atoms_like_it_with_itself": 6, "bond_lengths_ang": {"Ge": [1.87, 1.87, 1.97]}, "height_over_the_clean_face's_outermost_heavy_atom_ang": -3.7, "binding_energy_eV": {"r²SCAN": 539.16, "HSE06": 539.26, "PBEsol": 539.06}, "shifts": [{"from": "the substrate's own line", "eV": {"r²SCAN": -0.15, "HSE06": -0.15, "PBEsol": -0.14}, "initial-state_part_in_r²SCAN_eV": -0.12, "final-state_part_in_r²SCAN_eV": -0.03}], "in_r²SCAN": {"bader_charge_without_and_with_the_hole_e": [-1.28, -0.79], "correction_for_the_hole's_images_already_included_eV": 2.95}}], "agreement_of_the_functionals": {"shifts_whose_sign_they_agree_on": 4, "shifts_whose_sign_they_disagree_on": 0, "other_shifts_within_0.1_eV_of_zero_in_one_or_more": 1, "their_mean_span": "0.02 eV, or 8% of the shifts' mean size"}, "structure": {"about": "In Å, with z along the outward normal. The atoms with lines are numbered, and the slab's nearest atoms follow.", "cell_ang": [[10.619, 0.0, 0.0], [3.333, 10.083, 0.0], [0.0, 0.0, 23.0]], "atoms": ["F1 0.00 0.00 0.00", "Ge2 -6.98 -5.04 -1.72", "O3 0.43 1.85 -1.83", "F4 -1.82 2.52 -0.66", "Ge5 -7.64 -1.68 -1.93", "O6 -4.15 0.84 -3.08", "O7 -4.65 -3.36 -3.69", "Ge 0.00 0.00 -1.72", "F -6.98 -5.04 0.00", "O -8.80 -2.52 -3.08", "O -6.47 -0.84 -3.08", "Ge -5.31 0.00 -1.93", "Ge -2.99 1.68 -1.93", "Ge -0.66 3.36 -1.93", "O -6.55 -3.19 -1.83", "O -8.73 -0.17 -1.83", "Ge -3.49 -2.52 -4.88", "Ge -5.82 -4.20 -4.88", "O -8.87 -4.87 -1.83", "O -7.41 -6.89 -1.83", "O -5.08 -5.21 -1.83", "Ge 2.32 1.68 -1.72", "F -8.80 -2.52 -0.66", "F -6.47 -0.84 -0.66", "Ge -4.15 0.84 -5.01", "O -6.98 -5.04 -3.69", "Ge -4.65 -3.36 -1.72", "O -4.65 -3.36 -6.11", "O -1.82 2.52 -3.08", "F -4.15 0.84 -0.66", "O -1.90 0.17 -1.83"]}, "run_times": ["the ground state of a slab in VASP, in PBEsol and then r²SCAN and then HSE06, with its answer to a field (156 atoms): 4,492 s on 16 vCPUs (AMD EPYC).", "a core hole of a slab in VASP, in PBEsol and then r²SCAN and then HSE06, 9 runs (156 atoms): 1,832 to 3,558 s each on 16 vCPUs (AMD EPYC, Intel Xeon)."]}